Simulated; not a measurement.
{"formula": "La6Al2Sn", "space_group": "Immm", "property": "relaxed structure and formation energy", "method": {"name": "r²SCAN", "program": "dft", "known_error": "On alloys and other crystals with few anions or none in our tests, it missed measured formation enthalpies by 0.05 eV per atom and volumes by 1.5% on average. Its competing phases and elements may have used any of our builds. Put on one zero, their energies agreed within 0.13 meV per atom in nine of ten, but about one magnetic run in fifty ended in another state."}, "notes": ["A learned potential took the relaxation's first steps, and DFT finished it. No distortion of lower symmetry was looked for, except any that an order of spins or orbitals brings, so the crystal may be unstable against one.", "The values with spin–orbit coupling rest on a further run, with no atom moved and the spins started along c. All the others leave it out.", "The hull is built from a list of measured and predicted phases of these elements, in the same method. Most of those were relaxed by a learned potential and then loosely by DFT, which in a few left the potential's cell as it was.", "The states at the Fermi level are averaged over about 0.1 eV.", "A label such as La1 counts that element's sites, in the structure's order.", "The formation energy is relative to double hcp La, fcc Al and grey Sn.", "Our list of phases has no other structure of this formula, so none was compared.", "r²SCAN puts grey tin, the reference for Sn, about 0.1 eV per atom too far below white tin, the metal (against the real difference in Mehl et al., arXiv:2010.07168). So a metal's formation energy can be about 0.1 eV too high for each Sn atom, as our fit to measured intermetallics also finds, with a wide scatter. That changes its energy above the hull only where elemental Sn is a competing phase."], "caution": "Some of these results are doubtful; see the notes after them.", "structure": {"cell": {"a": 10.454, "b": 10.28, "c": 11.128}, "sites": [["La", "8l", 0, 0.2114, 0.1746], ["La", "8m", 0.2987, 0, 0.2412], ["La", "8n", 0.318, 0.2735, 0], ["Al", "4e", 0.1298, 0, 0], ["Al", "4i", 0, 0, 0.3816], ["Sn", "2b", 0, 0.5, 0.5], ["Sn", "2d", 0.5, 0, 0.5]], "relaxed_in": "r²SCAN", "before_relaxation": {"source": "a calculated one from the Alexandria database", "space_group": "Immm", "cell": {"a": 10.051, "b": 10.231, "c": 11.302}, "sites": [["La", "8l", 0, 0.2132, 0.1777], ["La", "8m", 0.3013, 0, 0.2429], ["La", "8n", 0.3085, 0.2805, 0], ["Al", "4e", 0.1374, 0, 0], ["Al", "4i", 0, 0, 0.3816], ["Sn", "2b", 0, 0.5, 0.5], ["Sn", "2d", 0.5, 0, 0.5]]}}, "values": {"formation_energy_eV_per_atom": -0.395, "energy_above_hull_meV_per_atom": 72, "cohesive_energy_eV_per_atom": 4.18, "band_gap_eV": 0.0, "states_at_fermi_level_per_eV_per_atom": 0.89, "unenhanced_sommerfeld_coefficient_mJ_per_K2_per_mol_of_atoms": 2.11, "density_g_per_cm3": 5.59, "volume_Å3_per_atom": 33.22, "magnetic_order": "ferromagnetic", "kind_of_order_is_decided_in_this_method": false, "net_moment_μB_per_formula_unit": 0.73, "formation_energy_with_spin_orbit_eV_per_atom": -0.396, "band_gap_with_spin_orbit_eV": 0.0, "states_at_fermi_level_with_spin_orbit_per_eV_per_atom": 0.9, "dimensions_of_bonding": 3, "is_polar": false, "nearest_neighbours_Å": {"Al–Al": 2.63, "La–Al": 3.17, "La–Sn": 3.39}, "neighbours": {"La1": "3 Al (1 at 3.17 and 2 at 3.22 Å), 1 Sn at 3.55 Å and 9 La at 3.76 to 4.09 Å", "La2": "2 Al at 3.21 and 3.49 Å, 2 Sn at 3.41 and 3.57 Å and 8 La at 3.76 to 3.90 Å", "La3": "3 Al (2 at 3.28 and 1 at 3.43 Å), 2 Sn at 3.39 and 4.06 Å and 9 La at 3.80 to 4.09 Å", "Al1 and Al2": "1 Al at 2.63 to 2.71 Å and 8 La at 3.17 to 3.49 Å", "Sn1": "8 La (4 at 3.39 and 4 at 3.41 Å)", "Sn2": "12 La (4 at 3.55, 4 at 3.57 and 4 at 4.06 Å) [icosahedron]"}, "shortest_distances_of_other_pairs_Å": {"Al–Sn": 3.87}, "lowest_mixture_of_other_formulas": [{"formula": "La3Al", "space_group": "P6_3/mmc", "share_of_atoms": 0.518, "formation_energy_eV_per_atom": -0.259, "structure_is_from": "the Materials Project"}, {"formula": "La5Sn3", "space_group": "P6_3/mcm", "share_of_atoms": 0.296, "formation_energy_eV_per_atom": -0.832, "structure_is_from": "the Materials Project"}, {"formula": "LaAl", "space_group": "Cmcm", "share_of_atoms": 0.185, "formation_energy_eV_per_atom": -0.466, "structure_is_from": "the Materials Project"}], "energy_above_that_mixture_meV_per_atom": 72}, "notes_on_the_results": {"notes": ["The magnetic order is undecided, since the lowest states are too close to rank with confidence. DFT often gives a metal weak moments that the real one lacks, so this one's may not be real."]}, "run_times": {"relaxation_and_ground_state": ["The learned potential PET-MAD, first guess at the structure, which DFT may not use (18 atoms): 10 s on 4 vCPUs (Intel Xeon).", "r²SCAN single point, 2 runs (18 atoms): 47 s (72 k-points, light settings) and 72 s (16 k-points, spin-polarised) on 4 vCPUs (Intel Xeon).", "r²SCAN single point, 11 runs (18 atoms): from 15 s to 3.5 min (both of those: 72 k-points, spin-polarised, light settings) on 16 vCPUs, summing to 13 min.", "r²SCAN relaxation, 2 runs (18 atoms, 72 k-points): 19 s (6 steps) and 95 s (spin-polarised, 10 steps) on 16 vCPUs (AMD EPYC).", "r²SCAN single point with band energies (18 atoms, 192 k-points, bands at 92 k-points, spin-polarised): 6.8 min on 16 vCPUs (Intel Xeon).", "r²SCAN single point with density of states (18 atoms, 32 k-points, 256-point k-mesh for the density of states, spin-polarised): 36 s on 16 vCPUs (AMD EPYC).", "r²SCAN+SOC single point with density of states (18 atoms, 32 k-points, 256-point k-mesh for the density of states): 2.0 min on 16 vCPUs (AMD EPYC).", "Together these used 6.5 vCPU-hours."]}}